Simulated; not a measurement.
{"formula": "FeSi64", "space_group": "P-43m", "property": "surface energy and band edges", "of": {"face": "(1 1 0)", "terminations": ["16 Si, with 16 Si at 1.92 Å and 16 Si at 3.85 Å beneath it as cut", "FeSi16, with 16 Si at 1.93 Å beneath it as cut"]}, "method": {"name": "r²SCAN on a slab", "program": "dft", "known_error": "Magnets with a gap are untested, and on ten faces of other crystals ionisation energies were on average 0.8 eV too low in r²SCAN and 0.4 eV off in HSE06, and up to 1.7 and 1.1 too low."}, "notes": ["The band edges given are the crystal's own.", "Broken Si–Si bonds may be left dangling, and a face that rebonds can have a far lower energy and other band edges.", "The surface stress is rough: in our test on one face of a metal, it went from 0.8 to 1.9 N/m with the mesh and the thickness.", "The moments are sizes, for each element's outermost atoms, however deep those lie. Each is within a sphere whose radius is about 0.4 of its atom's shortest bond, so a change in that bond at the face changes the value by that alone.", "The cut breaks 9.5 Si–Si (2.35 to 2.37 Å) and 1.8 Fe–Si (2.39 to 2.73 Å) bonds per nm², for the two new faces together.", "The slab's two sides differ, so its energy and stress are their means, and any pair of numbers is in the order of the terminations.", "The slab's atoms weren't shaken in DFT, so any distortion that orders the orbitals at the face may have been missed. In our tests with a U on six faces whose ions have a choice of orbitals, shaking lowered two surface energies, by 12 and 23%.", "The slab is bare and stoichiometric. A learned potential (PET-OMat) chose its cut and starting positions, from which r²SCAN relaxed it, with its middle held. A reconstruction may have been missed.", "The remaining notes are on the crystal's structure and ground state.", "r²SCAN puts the magnetic metals Cr, Fe and Co too low in energy beside many of their compounds, so one that has been made can seem unstable, most of all where that element is among its competing phases.", "In an intermetallic compound, boride, carbide or silicide of a transition metal, the gap in r²SCAN can be too wide as well as too narrow.", "r²SCAN can choose the wrong magnetic order, or give one to a crystal that really has none."], "caution": "Some of these results are doubtful; see the notes after them.", "structure": {"cell": {"a": 10.889}, "sites": [["Fe", "1a", 0, 0, 0], ["Si", "4e", 0.1267, 0.1267, 0.1267], ["Si", "4e", 0.2511, 0.2511, 0.2511], ["Si", "4e", 0.6249, 0.6249, 0.6249], ["Si", "4e", 0.7498, 0.7498, 0.7498], ["Si", "6f", 0.2505, 0, 0], ["Si", "6g", 0.25, 0.5, 0.5], ["Si", "12h", 0.2496, 0.5, 0], ["Si", "12i", 0.1252, 0.1252, 0.6255], ["Si", "12i", 0.3752, 0.3752, 0.1245]], "relaxed_in": "r²SCAN", "starting_structure": "a calculated one from the Open Quantum Materials Database", "slab": {"atoms": 260, "thickness_A": 30.8, "surface_cell": {"a": 10.89, "b": 15.4, "gamma": 90.0}}}, "values": {"mean_surface_energy_J_per_m2": 1.63, "ionisation_energy_eV": [5.23, 4.92], "electron_affinity_eV": [4.74, 4.43], "work_function_eV": [5.11, 4.8], "mean_tensile_surface_stress_averaged_over_directions_N_per_m": 0.8, "outer_atoms_move_out_from_slab_middle_A": [{"Si": {"least": -0.54, "greatest": 0.22}}, {"Fe": -0.45, "Si": {"least": -0.55, "greatest": 0.55}}], "moment_within_spheres_of_topmost_atoms_μB": [{"Fe": 2.2}, {"Fe": 0.02}], "their_moment_within_spheres_in_the_crystal_μB": [{"Fe": 1.97}, {"Fe": 1.97}]}, "ground_state": {"method": "r²SCAN", "program": "dft", "energy_above_hull_meV_per_atom": 37, "magnetic_order": "antiferromagnetic"}, "notes_on_the_results": {"notes": ["Those differ slightly, which adds to the error of any difference between the runs, and can by itself fail a check.", "The slab was started in the crystal's magnetic order, and no other was tried at the face. Some Fe atoms near a face lost over 1.5 μB. That may be real, but the run may also have settled in a higher state, which would make its values false.", "The slab has no gap. That may be because its faces have states of their own or charge passes between them, but also because its d or f electrons have filled other orbitals than in the crystal, so all its values are doubtful.", "A calculation of the band edges in HSE06 failed, since the slab's spins changed in one of its runs.", "Another cut of this face gives 1.69 J/m², as the mean of its two sides."]}, "run_times": {"this_property": ["The learned potential PET-OMat, first guess at the structure, which DFT may not use (130 atoms): 9 s on 4 vCPUs (AMD EPYC).", "The learned potential PET-OMat, screening and relaxations of candidate slabs, 4 runs: from 12 s (at most 96 atoms) to 3.8 min (at most 200 atoms, 2 faces) on 16 vCPUs (AMD EPYC), summing to 6.2 min.", "r²SCAN single point, 16 runs (spin-polarised): from 69 s (130 atoms, 16 k-points) to 12 min (130 atoms, 20 k-points, cell with vacuum) on 16 vCPUs (AMD EPYC), summing to 1.7 h.", "r²SCAN single point, 6 runs (260 atoms, spin-polarised, cell with vacuum): from 10 min (16 k-points) to 25 min (20 k-points) on 32 vCPUs, summing to 1.8 h.", "r²SCAN relaxation in a fixed cell, 8 runs (130 atoms, spin-polarised, cell with vacuum): from 3.6 min (4 k-points, 9 steps) to 9.7 min (4 k-points, 13 steps) on 16 vCPUs (AMD EPYC), summing to 49 min.", "r²SCAN relaxation in a fixed cell, 4 runs (260 atoms, spin-polarised, cell with vacuum): from 10 min (9 k-points, 9 steps) to 26 min (9 k-points, 13 steps) on 32 vCPUs (AMD EPYC), summing to 68 min.", "HSE06 single point with band energies (130 atoms, 2 k-points, bands at 3 k-points, spin-polarised): 3.8 min on 32 vCPUs (AMD EPYC).", "HSE06 single point (130 atoms, 2 k-points, spin-polarised): 53 min on 32 vCPUs (AMD EPYC).", "r²SCAN single point with band energies, 2 runs (130 atoms, bands at 1 k-point, spin-polarised): 29 s (4 k-points) and 45 s (8 k-points) on 16 vCPUs (AMD EPYC).", "r²SCAN single point with band energies (260 atoms, 16 k-points, bands at 12 k-points, spin-polarised, cell with vacuum): 34 min on 32 vCPUs (Intel Xeon).", "HSE06 single point, 3 runs (130 atoms, 4 k-points, spin-polarised, cell with vacuum): 10 to 26 min each on 32 vCPUs, summing to 49 min.", "HSE06 single point (130 atoms, 4 k-points, spin-polarised, cell with vacuum): 27 min on 16 vCPUs (AMD EPYC).", "Together these used 215 vCPU-hours.", "These runs were for 4 cuts of its faces together."]}}